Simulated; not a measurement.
{"formula": "C8H24O12Si8", "space_group": "R-3", "property": "phonon spectrum", "method": {"name": "harmonic phonons by finite displacements in r²SCAN+rVV10", "program": "The DFT code for the forces and phonopy 4.13 for the interpolation, with our own scripts for the force constants and sums", "known_error": "In our tests of r²SCAN on insulators without moments, the highest optical frequency at Γ, without any longitudinal shift, was typically 1.3% from the measured one (91 crystals) and the entropy at 298 K 1.2% (62), with nine in ten within about 6 and 4%, but one soft polar mode was 30% too low."}, "notes": ["The force constants are from frozen waves at 4 distinct wavevectors, on a superlattice that is at least 16 Å across.", "The LO–TO splitting is from Born charges and ε∞ found by perturbation theory with r²SCAN.", "The sums over the modes are given whether or not the crystal survives to each temperature, and leave out anharmonicity and thermal expansion.", "The low modes, which move whole molecules or free atoms against one another, weren't tested against measurement.", "An instability between the calculated wavevectors could be missed, as could a weak one to a uniform strain.", "The Debye temperature is that of a Debye spectrum with the same mean frequency, and can lie far from the usual one, which rests on the sound waves.", "The dispersion's lines are in the reciprocal axes of the conventional cell, and run from Γ up to the wave that doubles the primitive cell. A point with * is interpolated, which is least sure for the lowest branches, and can make a real mode imaginary. At ζ = 0 the longitudinal modes have their shift for that direction. Only the lowest and the highest modes are listed, and … stands for the rest.", "Wavevectors q are in the reciprocal axes of the conventional cell.", "The remaining notes are on the crystal's structure and ground state.", "In a crystal of molecules, the gap in r²SCAN+rVV10 was typically 35 to 45% narrower than by G₀W₀ in our tests."], "caution": "Some of these results are doubtful; see the notes after them.", "values": {"has_imaginary_modes": null, "highest_frequency_cm-1": 3136, "optical_frequencies_at_gamma_cm-1": [31, 31, 36, 42, 50, 50, 63, 63, 67, 120, 120, 147, 156, 156, 159, 163, 166, 166, 167, 167, 171, 175, 175, 179, 179, 179, 192, 192, 192, 195, 195, 202, 202, 202, 209, 210, 268, 271, 271, 297, 297, 297, 351, 353, 353, 372, 376, 376, 378, 380, 380, 392, 419, 419, 457, 457, 459, 506, 508, 508, 510, 577, 577, 579, 657, 657, 668, 668, 668, 750, 763, 767, 767, 776, 776, 777, 788, 788, 792, 793, 793, 827, 827, 833, 833, 835, 842, 842, 848, 861, 861, 867, 867, 1040, 1040, 1040, 1040, 1046, 1114, 1117, 1117, 1118, 1121, 1131, 1131, 1261, 1267, 1274, 1274, 1279, 1279, 1283, 1286, 1425, 1425, 1428, 1428, 1438, 1438, 1438, 1438, 1440, 1442, 1446, 1446, 1449, 1450, 1452, 1452, 3025, 3026, 3026, 3028, 3028, 3028, 3028, 3028, 3104, 3104, 3104, 3104, 3105, 3105, 3111, 3111, 3111, 3111, 3135, 3135, 3135, 3135, 3135, 3135], "frequencies_at_zone_boundary_cm-1": {"q = (1/2, 0, 1/2)": [18, 29, 30, 42, 47, 48, 50, 58, 63, 68, 69, 72, 109, 119, 148, 153, 157, 160, 161, 161, 167, 168, 169, 170, 173, 174, 176, 176, 180, 182, 194, 195, 196, 197, 200, 203, 207, 207, 213, 267, 269, 273, 296, 297, 298, 353, 353, 355, 374, 375, 377, 379, 381, 389, 390, 419, 420, 457, 458, 461, 507, 509, 511, 521, 577, 579, 580, 653, 658, 662, 664, 667, 749, 763, 769, 771, 775, 776, 782, 786, 787, 789, 796, 797, 827, 828, 832, 832, 834, 839, 848, 849, 858, 862, 870, 870, 1039, 1040, 1040, 1040, 1046, 1110, 1114, 1116, 1124, 1130, 1136, 1185, 1262, 1269, 1272, 1279, 1280, 1281, 1283, 1286, 1424, 1426, 1428, 1431, 1436, 1437, 1439, 1439, 1440, 1442, 1445, 1447, 1447, 1448, 1452, 1455, 3025, 3026, 3027, 3027, 3027, 3027, 3028, 3028, 3104, 3104, 3104, 3104, 3105, 3105, 3111, 3111, 3111, 3111, 3135, 3135, 3135, 3135, 3135, 3135], "q = (0, 1/2, 1)": [33, 35, 41, 42, 53, 58, 62, 62, 65, 71, 76, 78, 106, 114, 152, 153, 156, 160, 161, 162, 163, 165, 170, 171, 171, 173, 175, 179, 182, 182, 187, 191, 194, 194, 203, 206, 208, 209, 213, 267, 269, 274, 296, 297, 298, 353, 355, 356, 373, 376, 379, 380, 382, 385, 391, 419, 420, 456, 458, 458, 509, 512, 516, 519, 577, 579, 581, 653, 655, 660, 662, 664, 749, 765, 769, 775, 779, 781, 782, 784, 785, 787, 789, 791, 825, 829, 832, 834, 835, 839, 843, 851, 858, 864, 870, 874, 1039, 1040, 1040, 1040, 1046, 1109, 1113, 1125, 1132, 1140, 1150, 1151, 1262, 1270, 1273, 1275, 1280, 1283, 1284, 1285, 1426, 1426, 1428, 1432, 1435, 1437, 1437, 1439, 1440, 1442, 1444, 1445, 1447, 1451, 1453, 1456, 3025, 3025, 3027, 3027, 3027, 3028, 3028, 3028, 3104, 3104, 3104, 3104, 3105, 3105, 3110, 3111, 3111, 3111, 3135, 3135, 3135, 3135, 3135, 3135], "q = (0, 0, 3/2)": [35, 35, 52, 52, 53, 55, 67, 67, 77, 80, 80, 81, 109, 109, 154, 154, 157, 160, 161, 163, 163, 163, 163, 172, 174, 175, 175, 178, 178, 183, 183, 183, 198, 198, 203, 207, 207, 208, 210, 271, 272, 272, 296, 297, 297, 355, 355, 357, 376, 378, 378, 380, 380, 380, 392, 420, 420, 456, 456, 456, 513, 513, 518, 518, 579, 579, 579, 651, 655, 655, 663, 663, 752, 764, 772, 772, 780, 780, 780, 785, 785, 787, 788, 788, 828, 829, 829, 832, 834, 834, 845, 854, 854, 871, 871, 875, 1040, 1040, 1040, 1040, 1046, 1120, 1129, 1132, 1132, 1133, 1141, 1141, 1262, 1270, 1274, 1274, 1281, 1284, 1284, 1284, 1428, 1428, 1430, 1430, 1433, 1438, 1438, 1438, 1439, 1443, 1444, 1444, 1450, 1450, 1454, 1454, 3025, 3025, 3027, 3027, 3028, 3028, 3028, 3028, 3104, 3104, 3104, 3104, 3104, 3105, 3111, 3111, 3111, 3111, 3135, 3135, 3135, 3135, 3135, 3136]}, "dispersion_cm-1": {"(ζ, 0, 0)": {"ζ = 0": [0, 0, 0, 31, 31, 36, 42, 50, 50, 63, 63, 67, 120, 120, 147, 156, 156, 159, 163, 166, 166, 167, 167, "…", 3111, 3135, 3135, 3135, 3135, 3135, 3135], "ζ = 3/4*": [34, 37, 39, 45, 51, 56, 62, 64, 68, 71, 73, 76, 108, 111, 152, "…", 3111, 3111, 3135, 3135, 3135, 3135, 3135, 3135], "ζ = 3/2": [33, 35, 41, 42, 53, 58, 62, 62, 65, 71, 76, 78, 106, 114, 152, "…", 3111, 3135, 3135, 3135, 3135, 3135, 3135]}, "(ζ, ζ, 0)": {"ζ = 0": [0, 0, 0, 31, 31, 36, 42, 50, 50, 63, 63, 67, 120, 120, 147, 156, 156, 159, 163, 166, 166, 167, 167, "…", 3111, 3135, 3135, 3135, 3135, 3135, 3135], "ζ = 1/3*": [31, 35, 38, 42, 48, 51, 54, 61, 64, 68, 71, 73, 110, 116, 152, "…", 3111, 3135, 3135, 3135, 3135, 3135, 3135], "ζ = 1/2": [33, 35, 41, 42, 53, 58, 62, 62, 65, 71, 76, 78, 106, 114, 152, "…", 3111, 3135, 3135, 3135, 3135, 3135, 3135]}, "(0, 0, ζ)": {"ζ = 0": [0, 0, 0, 31, 31, 36, 42, 50, 50, 63, 63, 67, 120, 120, 147, 156, 156, 159, 163, 166, 166, 167, 167, 171, "…", 3111, 3111, 3135, 3135, 3135, 3135, 3135, 3135], "ζ = 3/4*": [28, 36, 36, 47, 51, 51, 60, 62, 62, 70, 70, 75, 110, 110, 147, 152, 152, 162, 163, 163, 167, 168, 168, "…", 3111, 3111, 3135, 3135, 3135, 3135, 3135, 3135], "ζ = 3/2": [35, 35, 52, 52, 53, 55, 67, 67, 77, 80, 80, 81, 109, 109, 154, 154, 157, 160, 161, 163, 163, 163, 163, "…", 3111, 3111, 3135, 3135, 3135, 3135, 3135, 3136]}}, "density_of_states": {"bin_width_cm-1": 200, "percent_of_modes": [22, 13, 8, 11, 8, 8, 5, 10, 0, 0, 0, 0, 0, 0, 0, 15]}, "mean_frequency_cm-1": 1026, "mean_frequency_by_element_cm-1": {"H": 1553, "Si": 565, "C": 676, "O": 512}, "debye_temperature_of_the_mean_frequency_K": 1968, "widest_gap_cm-1": 1569, "branch_groups": [{"branches": 12, "range_cm-1": [0, 81], "kinetic_energy_percent": {"O": 51, "Si": 21, "C": 20}}, {"branches": 2, "range_cm-1": [106, 120], "kinetic_energy_percent": {"C": 53, "H": 21, "Si": 17}}, {"branches": 25, "range_cm-1": [145, 214], "kinetic_energy_percent": {"H": 49, "C": 29, "O": 14}}, {"branches": 3, "range_cm-1": [266, 274], "kinetic_energy_percent": {"Si": 54, "H": 17, "C": 16, "O": 13}}, {"branches": 3, "range_cm-1": [296, 298], "kinetic_energy_percent": {"O": 94}}, {"branches": 3, "range_cm-1": [351, 357], "kinetic_energy_percent": {"O": 67, "Si": 25}}, {"branches": 7, "range_cm-1": [372, 393], "kinetic_energy_percent": {"O": 50, "Si": 26, "C": 19}}, {"branches": 2, "range_cm-1": [419, 420], "kinetic_energy_percent": {"O": 99}}, {"branches": 3, "range_cm-1": [456, 463], "kinetic_energy_percent": {"O": 86}}, {"branches": 4, "range_cm-1": [506, 521], "kinetic_energy_percent": {"O": 43, "Si": 31, "C": 13, "H": 12}}, {"branches": 3, "range_cm-1": [577, 581], "kinetic_energy_percent": {"Si": 47, "H": 21, "O": 20, "C": 13}}, {"branches": 5, "range_cm-1": [651, 668], "kinetic_energy_percent": {"Si": 47, "H": 38}}, {"branches": 1, "range_cm-1": [749, 752], "kinetic_energy_percent": {"C": 44, "Si": 31, "H": 19}}, {"branches": 11, "range_cm-1": [763, 797], "kinetic_energy_percent": {"H": 51, "C": 28, "Si": 19}}, {"branches": 12, "range_cm-1": [825, 875], "kinetic_energy_percent": {"H": 38, "Si": 38, "C": 19}}, {"branches": 5, "range_cm-1": [1039, 1046], "kinetic_energy_percent": {"O": 77, "Si": 21}}, {"branches": 7, "range_cm-1": [1109, 1185], "kinetic_energy_percent": {"O": 78, "Si": 20}}, {"branches": 8, "range_cm-1": [1261, 1288], "kinetic_energy_percent": {"H": 75, "C": 23}}, {"branches": 16, "range_cm-1": [1424, 1456], "kinetic_energy_percent": {"H": 96}}, {"branches": 8, "range_cm-1": [3025, 3028], "kinetic_energy_percent": {"H": 97}}, {"branches": 10, "range_cm-1": [3104, 3111], "kinetic_energy_percent": {"H": 91}}, {"branches": 6, "range_cm-1": [3135, 3136], "kinetic_energy_percent": {"H": 91}}], "zero_point_energy_meV_per_atom": 190.8, "vibrational_free_energy_meV_per_atom": {"50 K": 190, "100 K": 189, "200 K": 182, "298 K": 171, "600 K": 115, "1000 K": 1}, "vibrational_entropy_J_per_K_mol_atoms": {"50 K": 1.6, "100 K": 4.1, "200 K": 8.8, "298 K": 12.8, "600 K": 22.6, "1000 K": 32.0}, "isochoric_heat_capacity_J_per_K_mol_atoms": {"50 K": 2.4, "100 K": 5.0, "200 K": 8.6, "298 K": 11.3, "600 K": 16.7, "1000 K": 20.0}, "isochoric_specific_heat_at_298_K_J_per_g_K": 1.1, "mean_on_site_force_constant_N_per_m": {"H": 217, "Si": 706, "C": 745, "O": 386}, "rms_displacement_along_one_axis_at_298_K_Å": null, "rms_displacement_along_one_axis_at_0_K_Å": null, "rms_displacement_by_axis_at_298_K_Å": null}, "structure": {"cell": {"a": 12.199, "c": 12.738}, "sites": [["H", "18f", 0.0129, 0.2775, 0.1717], ["H", "18f", 0.018, 0.9267, 0.6129], ["H", "18f", 0.0266, 0.249, 0.5007], ["H", "18f", 0.0357, 0.611, 0.0495], ["Si", "6c", 0, 0, 0.2127], ["Si", "18f", 0.0156, 0.7987, 0.0708], ["C", "6c", 0, 0, 0.3567], ["C", "18f", -0.0041, 0.3017, 0.5502], ["O", "18f", 0.0173, 0.884, 0.1696], ["O", "18f", 0.0836, 0.5326, 0.6601]], "relaxed_in": "r²SCAN+rVV10", "starting_structure": "a measured one from the Crystallography Open Database"}, "ground_state": {"method": "r²SCAN+rVV10", "program": "dft", "energy_above_hull_meV_per_atom": 20, "magnetic_order": "none"}, "notes_on_the_results": {"notes": ["The mode of 18 cm⁻¹ at q = (1/2, 0, 1/2) is within the calculation's noise of zero, and so might be imaginary.", "The optical frequencies at Γ are without the shift of the longitudinal modes, which takes none above the highest.", "The zone's boundary is listed only where a wave doubles the cell. The softest mode there has 40% of its kinetic energy on O, 36% on Si and 18% on C.", "A mode at Γ or on the zone's boundary is too soft, beside the calculation's noise, to be sure of its frequency or that it's real, so the displacements are unsettled and may be far off, and the sums at 50 to 200 K are less sure than the rest."]}, "run_times": {"this_property": ["r²SCAN+rVV10 single point, 235 runs: from 7 s (52 atoms, 16 k-points) to 47 s (104 atoms, 8 k-points) on 16 vCPUs (Intel Xeon), summing to 79 min.", "r²SCAN DFPT permittivity and Born charges with their ground state (52 atoms, 3×3×3 k-mesh, further k-points of its own for the field's response): 23 s on 16 vCPUs (Intel Xeon).", "phonopy, phonon spectrum and thermal properties from given force constants (52 atoms): 12 s on 4 vCPUs (AMD EPYC).", "phonopy, phonon density of states from given force constants (52 atoms): 4 s on 4 vCPUs (AMD EPYC).", "phonopy, phonon dispersion from given force constants (52 atoms): 2 s on 4 vCPUs (AMD EPYC).", "Together these used 21 vCPU-hours."]}}